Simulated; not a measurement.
{"formula": "La2Ir4GaAs3", "space_group": "P-4m2", "property": "relaxed structure and formation energy", "method": {"name": "r²SCAN", "program": "our DFT code", "known_error": "On compounds other than oxides and halides in our tests, it missed measured formation enthalpies by 0.06 eV per atom and volumes by 1.6% on average. Its competing phases and elements may have used any of our builds. Put on one zero, their energies agreed within 0.13 meV per atom in nine of ten, but about one magnetic run in fifty ended in another state."}, "notes": ["A learned potential took the relaxation's first steps, and DFT finished it. No distortion of lower symmetry was looked for, except any that an order of spins or orbitals brings, so the crystal may be unstable against one.", "The values with spin–orbit coupling rest on a further run, with no atom moved. All the others leave it out. In our tests on six compounds, our DFT code and VASP differed by 0.01 eV per atom on average in the coupling's effect on the formation energy.", "The hull is built from a list of measured and predicted phases of these elements, in the same method. Most of those were relaxed by a learned potential and then loosely by DFT, which in a few left the potential's cell as it was.", "In our tests the cohesive energies of 22 transition metals missed by 0.4 eV per atom on average, and a compound carries its elements' errors in proportion.", "The states at the Fermi level are averaged over about 0.1 eV.", "A label such as Ir1 counts that element's sites, in the structure's order.", "Our list of phases has no other structure of this formula, so none was compared."], "structure": {"cell": {"a": 4.245, "c": 10.308}, "sites": [["La", "2g", 0, 0.5, 0.2546], ["Ir", "1a", 0, 0, 0], ["Ir", "1b", 0.5, 0.5, 0], ["Ir", "2g", 0, 0.5, 0.628], ["Ga", "1c", 0.5, 0.5, 0.5], ["As", "1d", 0, 0, 0.5], ["As", "2g", 0, 0.5, 0.864]], "relaxed_in": "r²SCAN", "before_relaxation": {"source": "a calculated one from the Alexandria database", "space_group": "P-4m2", "cell": {"a": 4.269, "c": 10.389}, "sites": [["La", "2g", 0, 0.5, 0.2542], ["Ir", "1a", 0, 0, 0], ["Ir", "1b", 0.5, 0.5, 0], ["Ir", "2g", 0, 0.5, 0.6288], ["Ga", "1c", 0.5, 0.5, 0.5], ["As", "1d", 0, 0, 0.5], ["As", "2g", 0, 0.5, 0.8638]]}}, "values": {"formation_energy_eV_per_atom": -0.877, "energy_above_hull_meV_per_atom": 30, "cohesive_energy_eV_per_atom": 5.66, "band_gap_eV": 0.0, "states_at_fermi_level_per_eV_per_atom": 0.57, "unenhanced_sommerfeld_coefficient_mJ_per_K2_per_mol_of_atoms": 1.34, "density_g_per_cm3": 11.99, "volume_Å3_per_atom": 18.58, "magnetic_order": "none", "formation_energy_with_spin_orbit_eV_per_atom": -0.863, "band_gap_with_spin_orbit_eV": 0.0, "states_at_fermi_level_with_spin_orbit_per_eV_per_atom": 0.56, "dimensions_of_bonding": 3, "is_polar": false, "nearest_neighbours_Å": {"Ir–As": 2.43, "Ir–Ga": 2.5, "La–Ir": 3.24}, "neighbours": {"La": "8 Ir (4 at 3.24 and 4 at 3.38 Å), 6 As (4 at 3.24 and 2 at 3.30 Å) and 2 Ga at 3.30 Å [LaAs₆ trigonal prism; 1 more As at 4.03 Å]", "Ir1 and Ir2": "4 As at 2.54 Å, 4 Ir at 3.00 Å and 4 La at 3.38 Å [IrAs₄ tetrahedron]", "Ir3": "3 As (1 at 2.43 and 2 at 2.50 Å), 2 Ga at 2.50 Å and 4 La at 3.24 Å", "Ga": "4 Ir at 2.50 Å, 4 As at 3.00 Å and 4 La at 3.30 Å", "As1": "4 Ir at 2.50 Å, 4 Ga at 3.00 Å and 4 La at 3.30 Å", "As2": "5 Ir (1 at 2.43 and 4 at 2.54 Å) and 4 La at 3.24 Å"}, "lowest_mixture_of_other_formulas": [{"formula": "LaAs", "space_group": "Fm-3m", "share_of_atoms": 0.4, "formation_energy_eV_per_atom": -1.838, "structure_is_from": "the Materials Project"}, {"formula": "Ir", "share_of_atoms": 0.25}, {"formula": "IrGa", "space_group": "C2/m", "share_of_atoms": 0.2, "formation_energy_eV_per_atom": -0.441, "structure_is_by_analogy": true}, {"formula": "IrAs2", "space_group": "P2_1/c", "share_of_atoms": 0.15, "formation_energy_eV_per_atom": -0.555, "structure_is_from": "the Materials Project"}], "energy_above_that_mixture_meV_per_atom": 30}, "notes_on_the_results": {"notes": ["Through its 6 As, La shares faces with 2 La, edges with 2 La, 9 Ir and 2 Ga, and corners with 8 La (La–As–La 126 to 136°), 10 Ir and 4 Ga. Through their 4 As, Ir1 and Ir2 each share edges with 4 La and 4 Ir, and corners with 8 La and 8 Ir (Ir–As–Ir 113 to 123°). Through its 3 As, Ir3 shares edges with 5 La and 2 Ga, and corners with 2 La, 10 Ir (Ir–As–Ir 106 to 123°) and 4 Ga. Through its 4 As, Ga shares edges with 4 La, 4 Ir and 4 Ga, and corners with 8 La, 8 Ir and 4 Ga (Ga–As–Ga 180°).", "The formation energy is relative to double hcp La, fcc Ir, α-Ga and black As (not its usual form).", "The IrGa in the mixture lies 11 meV per atom below a measured form, which is in space group Pm-3m (COD 1523837).", "No lower state came from starting with parallel or opposed spins."]}, "run_times": {"relaxation_and_ground_state": ["The learned potential PET-MAD, first guess at the structure, which DFT may not use (10 atoms): 14 s on 4 vCPUs (AMD EPYC).", "Our DFT code, r²SCAN single point, 11 runs (10 atoms): from 13 s (196 k-points, light settings) to 30 s (196 k-points, spin-polarised, light settings) on 4 vCPUs (AMD EPYC), summing to 4.1 min.", "Our DFT code, r²SCAN single point, 2 runs (20 atoms, spin-polarised, light settings): 16 s (98 k-points) and 25 s (108 k-points) on 16 vCPUs (AMD EPYC).", "Our DFT code, r²SCAN relaxation (10 atoms, 196 k-points, 6 steps): 37 s on 4 vCPUs (AMD EPYC).", "Our DFT code, r²SCAN single point with band energies (10 atoms, 256 k-points, bands at 126 k-points): 15 s on 16 vCPUs (AMD EPYC).", "Our DFT code, r²SCAN single point with density of states (10 atoms, 147 k-points, 1,176-point k-mesh for the density of states): 29 s on 4 vCPUs (AMD EPYC).", "Our DFT code, r²SCAN+SOC single point with density of states (10 atoms, 147 k-points, 1,176-point k-mesh for the density of states): 49 s on 16 vCPUs (AMD EPYC).", "Together these used 50 vCPU-minutes."]}}